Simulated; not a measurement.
{"formula": "LiTlReCl6", "space_group": "P-31c", "property": "relaxed structure and formation energy", "method": {"name": "r²SCAN+rVV10", "program": "our DFT code"}, "notes": ["A learned potential took the relaxation's first steps, and DFT finished it. No distortion of lower symmetry was looked for, except any that an order of spins or orbitals brings, so the crystal may be unstable against one.", "The values with spin–orbit coupling rest on a further run, with no atom moved and the spins started along c. All the others leave it out. In our tests on six compounds, our DFT code and VASP differed by 0.01 eV per atom on average in the coupling's effect on the formation energy.", "The hull is built from a list of measured and predicted phases of these elements, in the same method. Most of those were relaxed by a learned potential and then loosely by DFT, which in a few left the potential's cell as it was.", "In our tests the cohesive energies of 22 transition metals missed by 0.4 eV per atom on average, and a compound carries its elements' errors in proportion.", "Without spin–orbit coupling, which lowers free atoms of Tl, Pb, Bi and Po, the cohesive energy is too high.", "The formation energy is relative to bcc Li, hcp Tl, hcp Re and Cl₂ molecules.", "Our list of phases has no other structure of this formula, so none was compared.", "Its gap is called direct or indirect in the zone of the magnetic cell, which is twice as large as the crystal's primitive cell and folds its bands.", "Without a U, the gap in r²SCAN+rVV10 of a compound with moments on an open d shell can be several times too narrow.", "With spin–orbit coupling a gap in r²SCAN+rVV10 is usually too narrow, so it needn't be nearer the real one than the gap without.", "The magnetic orders were compared without spin–orbit coupling, which is strong on Re, and can change which is lowest.", "r²SCAN+rVV10 can choose the wrong magnetic order, or give one to a crystal that really has none."], "caution": "Some of these results are doubtful; see the notes after them.", "structure": {"cell": {"a": 6.355, "c": 13.867}, "sites": [["Li", "2c", "1/3", "2/3", 0.25], ["Tl", "2b", 0, 0, 0], ["Re", "2d", "2/3", "1/3", 0.25], ["Cl", "12i", 0.0198, 0.3752, 0.6513]], "relaxed_in": "r²SCAN+rVV10", "before_relaxation": {"source": "a calculated one from the Alexandria database", "space_group": "P-31c", "cell": {"a": 6.527, "c": 14.089}, "sites": [["Li", "2c", "1/3", "2/3", 0.25], ["Tl", "2b", 0, 0, 0], ["Re", "2d", "2/3", "1/3", 0.25], ["Cl", "12i", 0.0246, 0.3814, 0.6526]]}}, "values": {"formation_energy_eV_per_atom": -1.264, "energy_above_hull_meV_per_atom": 37, "cohesive_energy_eV_per_atom": 3.47, "band_gap_eV": 1.83, "gap_is_direct": true, "least_direct_gap_eV": 1.83, "density_g_per_cm3": 4.18, "volume_Å3_per_atom": 26.94, "magnetic_order": "antiferromagnetic", "kind_of_order_is_decided_in_this_method": true, "net_moment_μB_per_formula_unit": 0.0, "formation_energy_with_spin_orbit_eV_per_atom": -1.236, "band_gap_with_spin_orbit_eV": 1.59, "dimensions_of_bonding": 3, "is_polar": false, "nearest_neighbours_Å": {"Re–Cl": 2.36, "Li–Cl": 2.53, "Tl–Cl": 3.13}, "neighbours": {"Li": "6 Cl at 2.53 Å [LiCl₆ octahedron, angles 79 to 95°]", "Tl": "6 Cl at 3.13 Å [TlCl₆ octahedron, angles 80 to 100°]", "Re": "6 Cl at 2.36 Å [ReCl₆ octahedron, angles 86 to 95°]", "Cl": "1 Re at 2.36 Å, 1 Li at 2.53 Å and 1 Tl at 3.13 Å"}, "shortest_distances_of_other_pairs_Å": {"Li–Re": 3.67}, "lowest_mixture_of_other_formulas": [{"formula": "Tl2ReCl6", "space_group": "Fm-3m", "share_of_atoms": 0.5, "formation_energy_eV_per_atom": -1.159, "structure_is_from": "Alexandria"}, {"formula": "ReCl4", "space_group": "P2/c", "share_of_atoms": 0.278, "formation_energy_eV_per_atom": -0.897, "structure_is_from": "the Materials Project"}, {"formula": "LiCl", "space_group": "Fm-3m", "share_of_atoms": 0.222, "formation_energy_eV_per_atom": -2.126, "structure_is_from": "the Materials Project"}], "energy_above_that_mixture_meV_per_atom": 37}, "notes_on_the_results": {"notes": ["Through its 6 Cl, Li shares edges with 3 Re, and corners with 6 Tl. Through its 6 Cl, Tl shares corners with 6 Li and 6 Re. Through its 6 Cl, Re shares edges with 3 Li, and corners with 6 Tl.", "Its band edges weren't searched for again with spin–orbit coupling, so its gap with that may be too wide."], "on_the_method": {"known_error": "On compounds with a large volume per atom in our tests, it missed measured formation enthalpies by 0.06 eV per atom and volumes by 1.7% on average. Its competing phases and elements may have used any of our builds. Put on one zero, their energies agreed within 0.13 meV per atom in nine of ten, but about one magnetic run in fifty ended in another state."}}, "run_times": {"relaxation_and_ground_state": ["The learned potential PET-MAD, first guess at the structure, which DFT may not use (18 atoms): 21 s on 4 vCPUs (Intel Xeon).", "Our DFT code, r²SCAN+rVV10 single point, 5 runs (18 atoms): from 16 s (18 k-points, light settings) to 32 s (18 k-points, spin-polarised, light settings) on 4 vCPUs (Intel Xeon), summing to 1.9 min.", "Our DFT code, r²SCAN+rVV10 single point, 4 runs (36 atoms, spin-polarised, light settings): from 10 s (9 k-points) to 28 s (16 k-points) on 16 vCPUs, summing to 67 s.", "Our DFT code, r²SCAN+rVV10 relaxation, 3 runs (spin-polarised): from 12 s (18 atoms, 108 k-points, 2 steps) to 66 s (36 atoms, 54 k-points, 3 steps) on 16 vCPUs (Intel Xeon), summing to 98 s.", "Our DFT code, r²SCAN+rVV10 single point with band energies, 3 runs (36 atoms, spin-polarised): from 28 s (12 k-points, bands at 10 k-points) to 1.7 min (54 k-points, bands at 48 k-points) on 16 vCPUs (Intel Xeon), summing to 3.8 min.", "Our DFT code, r²SCAN+rVV10+SOC single point with band energies (36 atoms, 12 k-points, bands at 10 k-points): 1.7 min on 16 vCPUs (AMD EPYC).", "Together these used 2.3 vCPU-hours."]}}